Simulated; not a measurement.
{"formula": "Cs2NaFeCl6", "space_group": "Fm-3m", "property": "lattice thermal conductivity", "of": {"temperature_K": 600}, "method": {"name": "the phonons' Boltzmann equation with three-phonon, four-phonon and isotope scattering but none by spins, and wave-like tunnelling between branches, on forces from r²SCAN+U+rVV10", "program": "The DFT code, phono3py 4.13 and FourPhonon 1.3, with our own scripts for the force constants", "known_error": "In our tests near 300 K, some in PBEsol, crystals that were too anharmonic for this method or had imaginary modes came out at 0.3 to 4 times the measured value."}, "notes": ["Wavevectors q are in the reciprocal axes of the conventional cell.", "The remaining notes are on the crystal's structure and ground state.", "In our tests on five chlorides and bromides, the gap in r²SCAN with a U was up to 1.5 eV too narrow.", "r²SCAN+U+rVV10 can choose the wrong magnetic order, or give one to a crystal that really has none."], "caution": "Some of these results are doubtful; see the notes after them.", "values": {"conductivity_W_per_m_K": null}, "structure": {"cell": {"a": 10.265}, "sites": [["Cs", "8c", 0.25, 0.25, 0.25], ["Na", "4a", 0, 0, 0], ["Fe", "4b", 0.5, 0.5, 0.5], ["Cl", "24e", 0.2664, 0, 0]], "relaxed_in": "r²SCAN+U+rVV10 (U = 2.5 eV on Fe)", "starting_structure": "a measured one from the Crystallography Open Database"}, "ground_state": {"method": "r²SCAN+U+rVV10", "program": "dft", "energy_above_hull_meV_per_atom": 0, "magnetic_order": "antiferromagnetic"}, "notes_on_the_results": {"notes": ["The conductivity isn't settled, since in displacements as large as thermal motion's at 600 K the cubic forces are 36.4% of the harmonic ones, and we trust force constants of the lattice at rest only up to 30%. The fitted force constants give no imaginary phonon.", "Its phonons' widths are on average 14.8% of their frequencies, where we trust this perturbation theory only up to 8%. Without four-phonon scattering, whose calculated rates are unsure once they are so high, the mean width would be 8.1%. The solution itself came to 0.51 W/(m K), as a mean over directions. That and the figures below may be far off, and count as no values. In our tests, crystals that were too anharmonic mostly came out at 0.4 to 0.9 times their measured conductivities, but CuI at 4 times. The force constants were fitted to the forces in 26 randomly displaced supercells, with Born charges found by perturbation theory with PBEsol+U, on the crystal as relaxed in that, with a U of 3.5 eV on Fe.", "The forces are those of the antiferromagnetic state that was calculated, at 0 K. Its spins then have less symmetry than the crystal, so the fit averages the force constants over their domains, and misses the harmonic forces by 0.7%. Heat that the spins carry is left out, and so is their scattering of phonons. That scattering would lower the lattice's part, above all where the spins are disordered. In our test at 300 K, MnF₂, MnO and MnTe, and NiO and Fe₂O₃ with a U, came out at 0.7 to 1.4 times their measured conductivities, but Cr₂O₃ at 3.4 times.", "The heat capacity is 1.51 MJ/(m³ K). In displacements as large as classical thermal motion's, the cubic forces are 36% of the harmonic ones. The strongest bonds set that figure, which says little of a loosely held atom. Over all the modes, most of which carry little heat, the phonons' widths are on average 14.8% of their frequencies, and would be 8.1% without four-phonon scattering. Four-phonon collisions make 27% of the scattering of those that carry the heat.", "Half of the heat is carried by phonons below 35 cm⁻¹, and nine tenths below 184, in a spectrum that reaches 306 and whose widest gap runs from 230 to 250. Half is carried by free paths of over 4.8 nm, in modes that hold 0.86% of the heat capacity. Half is carried by phonons that are faster than 1.9 km/s, and half by those that live longer than 2.5 ps. These medians follow whichever modes still carry the heat, so more scattering can raise them.", "By frequency, in steps of 25 cm⁻¹ from zero, the shares of the heat are 35, 36, 6, 5, 0, 1, 3, 9 and 1%, with 4% above 225. By branch, counted from the lowest at each wavevector, the first 6 carry 22, 22, 28, 1, 0 and 2%, and the other 24 together 25%.", "These are the 8 modes with the largest shares of the heat on this mesh of 729 wavevectors, each with its number of equivalent wavevectors, its frequency, speed and lifetime, and their joint share: branch 3 at q = (1/9, 1/9, 1/9), ×8, 22 cm⁻¹, 3.5 km/s, 8.9 ps, 10.5%; branch 1 at q = (1/9, 1/9, 1/9), ×8, 14 cm⁻¹, 2.1 km/s, 10 ps, 4.4%; branch 2 at q = (1/9, 1/9, 1/9), ×8, 14 cm⁻¹, 2.1 km/s, 10 ps, 4.4%; branch 3 at q = (2/9, 0, 0), ×6, 26 cm⁻¹, 3.2 km/s, 5.3 ps, 4.0%; branch 3 at q = (1/3, 1/9, 1/9), ×24, 40 cm⁻¹, 2.6 km/s, 2.5 ps, 3.8%; branch 3 at q = (2/9, 2/9, 0), ×12, 35 cm⁻¹, 3.0 km/s, 3.5 ps, 3.6%; branch 2 at q = (1/3, 1/9, 1/9), ×24, 25 cm⁻¹, 1.9 km/s, 4.2 ps, 3.1%; branch 1 at q = (1/3, 1/9, 1/9), ×24, 24 cm⁻¹, 1.9 km/s, 4.1 ps, 3.0%. The modes nearest Γ also stand for the longer waves that the mesh misses, so their shares, and those of the lowest frequencies, depend on the mesh. The four-phonon rates are sampled at random, so the lifetime and share of a mode that is scattered mostly that way can be far off.", "It would be 31% higher without four-phonon scattering, the same with one isotope of each element, and 1% lower by relaxation times, which treat every collision as resisting the flow. Tunnelling between modes gives 39% of it, or 0.20 W/(m K), which is left out of the shares of the heat above. Our own correction for the longest sound waves, which phono3py's mesh samples poorly, gives 9% of the conductivity. In grains of 100 nm, whose walls scatter every phonon, it is 0.48 W/(m K), or 94% as much. That includes 0.20 W/(m K) of tunnelling, which was calculated again with the walls' scattering added to the modes' widths. Of the heat in those grains, tunnelling aside, half is carried below 36 cm⁻¹ and nine tenths below 185, and the lowest three branches carry 69%. Tunnelling isn't calculated again for the mean values without four-phonon scattering and with one isotope of each element, but is held at 0.20 W/(m K).", "By the fitted force constants, the lowest optical mode at Γ is 56 cm⁻¹, with 98% of its kinetic energy on Cs; and the lowest mode of the waves that double the cell, at L, is 44 cm⁻¹, moving the atoms mostly across the wavevector, with 73% of its kinetic energy on Cs and 21% on Cl. A mode can be low because its atoms are heavy, so these shares needn't show which atom is held most loosely.", "At 600 K its phonons are strongly damped. Heat then also shifts their frequencies, which is left out, and can change the value by a third or more.", "A separate calculation of its harmonic spectrum, by frozen waves, found no imaginary mode at its own wavevectors."]}, "run_times": {"this_property": ["Drawing of randomly displaced supercells: 1 s on 4 vCPUs (AMD EPYC).", "r²SCAN+U+rVV10 single point, 30 runs (spin-polarised): from 14 s (60 atoms, 2 k-points) to 64 s (100 atoms, 6 k-points) on 16 vCPUs, summing to 15 min.", "PBEsol+U single point, 2 runs (20 atoms, spin-polarised): 10 s (36 k-points) and 20 s (72 k-points) on 4 vCPUs (AMD EPYC).", "PBEsol+U relaxation (20 atoms, 36 k-points, spin-polarised, 5 steps): 11 s on 16 vCPUs (Intel Xeon).", "PBEsol+U single point with band energies, 2 runs (20 atoms, 72 k-points, spin-polarised): 11 s (bands at 29 k-points) and 30 s (bands at 34 k-points) on 16 vCPUs (AMD EPYC).", "PBEsol+U DFPT permittivity and Born charges with their ground state (20 atoms, 36 k-points, 144-point k-mesh for the field's response in a reduced basis, spin-polarised): 3.3 min on 16 vCPUs (Intel Xeon).", "phono3py and FourPhonon, phonon Boltzmann transport with three-phonon scattering and randomly sampled four-phonon processes, after a fit of force constants to given forces (10 atoms, 729 three-phonon q-points): 65 s on 16 vCPUs (AMD EPYC).", "Together these used 5.4 vCPU-hours."]}}